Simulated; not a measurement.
{"formula": "Ba2N2S", "space_group": "C2/c", "property": "magnetic ordering temperature, exchange couplings and magnons", "method": {"name": "r²SCAN linear response, with a classical Monte Carlo", "program": "The DFT code and UppASD 6.0.2", "known_error": "Our tests had too few crystals with such spins to give its error."}, "notes": ["The spins are turned slightly, with all the electrons free to relax, and the energy is mapped on E = −Σ J e·e over pairs of unit vectors, so a positive J favours parallel spins.", "The response is on a k-mesh of 75 points, with 212 empty bands and a smearing of 0.05 eV.", "The Curie–Weiss temperature is much rougher than an ordering temperature, and can have the wrong sign where couplings compete.", "With the same couplings, quantum spins S would have mean-field and Curie–Weiss temperatures (S + 1)/S times as large as these classical ones.", "The remaining notes are on the crystal's structure and ground state.", "r²SCAN+rVV10 can choose the wrong magnetic order, or give one to a crystal that really has none."], "caution": "Some of these results are doubtful; see the notes after them.", "values": {"neel_temperature_K": null}, "structure": {"cell": {"a": 14.892, "b": 4.409, "c": 7.55, "beta": 102.65}, "sites": [["Ba", "8f", 0.129, 0.2136, 0.137], ["N", "8f", 0.2275, 0.3522, 0.5248], ["S", "4e", 0, 0.7184, 0.25]], "relaxed_in": "r²SCAN+rVV10", "starting_structure": "a calculated one from the Alexandria database"}, "ground_state": {"method": "r²SCAN+rVV10", "program": "dft", "energy_above_hull_meV_per_atom": 32, "magnetic_order": "antiferromagnetic"}, "notes_on_the_results": {"notes": ["None of the figures below is given as a value, since its spins lie on molecules or small clusters, whose atoms turn together, and the model takes each atom for a spin of its own.", "In this calculation it is an insulator. Its spins are N 0.76 μB, with what they induce around them.", "The chief couplings in meV, each with the first atom's number of such neighbours and how their spins lie: N–N +208.8 (1 at 1.23 Å, parallel), −8.6 (1 at 3.61 Å, opposed), −0.32 (1 at 3.99 Å, parallel), +0.14 (2 at 3.99 Å, opposed), −0.02 (1 at 3.99 Å, parallel), −11.8 (2 at 4.41 Å, opposed), −13.3 (1 at 5.38 Å, opposed), +1.2 (2 at 8.82 Å, parallel), 0.0 (3 at 8.82 Å, 83% opposed).", "All of one atom's couplings add up to: N +259 meV. In such a sum each counts as positive where it favours this order. The model fades them out between 7 and 14 Å, and each sum is of the faded ones, though the chief couplings are given whole. In the model, parallel spins lie 47 meV per spin above this order, with the structure held.", "This order isn't quite stable in the model, but cooling it in UppASD finds nothing that is lower by a thousandth of its energy.", "In a classical Monte Carlo (UppASD) it orders at 46 K, against 1000 K in mean field. Its couplings of over a twentieth of the strongest join the spins only into chains. The Monte Carlo's figure then rests on what little holds the order together, and on the shape of the sample that was simulated, so it isn't given as a value. Whether and where the real crystal orders would also depend on quantum fluctuations and on the anisotropy, which is left out. The Curie–Weiss temperature is +636 K for these classical spins.", "Since this order isn't stable in the model, it has no magnons.", "The remaining notes are on the crystal's structure and ground state.", "In its magnetic order, a distortion shifts atoms by up to 0.01 Å, which is averaged out in the structure that is given.", "Where a spin is spread over several atoms, as here, the gap in r²SCAN+rVV10 was typically about half of HSE06's in our tests."]}, "run_times": {"this_property": ["r²SCAN single point (20 atoms, 36 k-points, spin-polarised, light settings): 13 s on 16 vCPUs (AMD EPYC).", "r²SCAN single point with exchange couplings (20 atoms, 75 k-points, spin-polarised): 16 min on 32 vCPUs (AMD EPYC).", "UppASD, classical Heisenberg Monte Carlo temperature scan with the model's ground state (8 spins and 720 couplings per cell, supercells of some thousands of spins): 29 s on 16 vCPUs (AMD EPYC).", "Together these used 8.7 vCPU-hours."]}}